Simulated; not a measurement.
{"formula": "TaRh2Zn", "space_group": "Fm-3m", "property": "orbital make-up of the electronic states", "method": {"name": "r²SCAN, with Löwdin's projections of the states", "program": "our DFT code", "known_error": "In our tests on 61 crystals, our DFT code and VASP agreed within 0.05 eV on a centre and 1 point on a share nine times in ten, but another choice of orbitals often changes a share by 10 to 60% of itself, and typically moves a centre by 0.1 eV, or by 0.3 for an early metal's d and 0.7 for a metal's p."}, "notes": ["Our DFT code projects the states on free atoms' orbitals, made orthogonal by Löwdin's method, and our own script averages over energy, so counts and shares are approximate.", "A shell's centre is the mean energy of the middle 80% of its filled states, over all its element's atoms, and its marks are the means around their 10% and 90% points. Its count includes its share of the bonds, so a formally empty shell has one too.", "In our tests against measurement (in arXiv:1505.05245 and arXiv:2007.11150), r²SCAN put the d states of Zn and Cd 1.6 to 3.2 eV too high.", "Energies are from the Fermi level, and states are counted down to −12 eV, or −17 for Ta 5d and Zn 3d. A shell may have gaps between its marks, so its centre is a mean and needn't be a level. Weight in a distant band can pull a mark far out, and the centre too.", "Densities of states are of both spins, and are converged to about 5%, except beside narrow peaks and in dips. Those at the Fermi level are averaged over about 0.1 eV, so beside a steep edge they take in its tail.", "The rest of the states lies in shells that aren't named, such as most elements' outer s, or in no orbital, as between the atoms. Most metals' empty p shells aren't projected on, so their neighbours' counts and shares take in part of that weight.", "These states are calculated without spin–orbit coupling, which would split Ta 5d."], "caution": "The crystal's structure or ground state is in some doubt; see the notes after the results.", "structure": {"cell": {"a": 6.156}, "sites": [["Ta", "4a", 0, 0, 0], ["Rh", "8c", 0.25, 0.25, 0.25], ["Zn", "4b", 0.5, 0.5, 0.5]], "relaxed_in": "r²SCAN", "starting_structure": "a calculated one from the Open Quantum Materials Database"}, "values": {"filled_shells": {"Ta 5d": {"electrons_per_atom": 3.9, "centre_eV": -3.83, "lower_mark_eV": -6.4, "upper_mark_eV": -1.1}, "Rh 4d": {"electrons_per_atom": 8.4, "centre_eV": -3.59, "lower_mark_eV": -5.6, "upper_mark_eV": -1.8}, "Zn 3d": {"electrons_per_atom": 10.0, "centre_eV": -7.75, "lower_mark_eV": -7.9, "upper_mark_eV": -6.9}}, "states_at_the_fermi_level_per_eV_per_atom": 0.67, "mean_states_per_eV_per_atom_in_ranges_from_the_fermi_level": {"−1.5 to 0 eV": 0.27, "−0.3 to 0 eV": 0.54, "0 to 0.3 eV": 0.86, "0 to 1.5 eV": 0.73}, "shares_at_the_fermi_level_percent": {"Rh 4d": 52, "Ta 5d": 30, "the rest": 18}, "states_at_the_fermi_level_per_eV_per_atom_of_its_element": {"Ta 5d": 0.8, "Rh 4d": 0.7, "Zn 3d": 0.007}}, "ground_state": {"method": "r²SCAN", "program": "our DFT code", "energy_above_hull_meV_per_atom": 50, "magnetic_order": "none"}, "notes_on_the_results": {"notes": ["Within 1.5 eV of the Fermi level the density of states, per eV and atom and averaged over about 0.1 eV, is highest (0.94) at +0.25 eV. Within 1.5 eV of the Fermi level it is lowest (0.081) at −0.85 eV.", "The remaining notes are on the crystal's structure and ground state.", "The crystal lies 50 meV per atom above another structure of this formula, one from OQMD in space group I4/mmm."]}, "run_times": {"this_property": ["Our DFT code, r²SCAN single point with density of states (4 atoms, 10×10×10 k-mesh, 19×19×19 k-mesh for the density of states): 9 s on 4 vCPUs (AMD EPYC)."]}}